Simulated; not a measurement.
{"formula": "C26H36N4O8Zn", "space_group": "P-1", "property": "refractive index and optical absorption", "method": {"name": "r²SCAN+rVV10 by independent particles, moved to HSE06's gap, without excitons, local fields, phonons or spin–orbit coupling", "program": "dft", "known_error": "In our tests on 54 crystals with direct gaps over 1.2 eV, it missed the refractive index measured below the gap by 3% on average, while Abbe numbers were about a quarter too high, and absorption near the edge was often only half the measured."}, "notes": ["Local fields would lower the index and the absorption most for light polarised perpendicular to its layers. In our tests on four layered semiconductors, that index less the one within the layers was 0.2 to 0.6 too high, so a large birefringence may be half the real one, and a small one many times too small or of the wrong sign.", "Coordinates of k are in the reciprocal axes of the conventional cell.", "The remaining notes are on the crystal's structure and ground state.", "The gap in r²SCAN+rVV10 is typically 20 to 30% too narrow, by our tests."], "structure": {"cell": {"a": 8.058, "b": 7.982, "c": 11.141, "alpha": 89.4, "beta": 77.71, "gamma": 67.07}, "sites": [["N", "2i", 0.1067, 0.7274, 0.051], ["N", "2i", 0.2012, 0.5031, 0.6921], ["H", "2i", 0.0553, 0.3673, 0.3627], ["H", "2i", 0.0552, 0.393, 0.6056], ["H", "2i", 0.0954, 0.1966, 0.7894], ["H", "2i", 0.1676, 0.6065, 0.7574], ["H", "2i", 0.2081, 0.0054, 0.6332], ["H", "2i", 0.2321, 0.6557, 0.5381], ["H", "2i", 0.296, 0.2475, 0.1686], ["H", "2i", 0.2968, 0.0248, 0.4083], ["H", "2i", 0.3039, 0.989, 0.0238], ["H", "2i", 0.3207, 0.6297, 0.8976], ["H", "2i", 0.3191, 0.0479, 0.8834], ["H", "2i", 0.3044, 0.3444, 0.4531], ["H", "2i", 0.3376, 0.274, 0.7405], ["H", "2i", 0.3955, 0.7059, 0.6901], ["H", "2i", 0.4489, 0.3141, 0.9655], ["H", "2i", 0.4554, 0.5277, 0.3301], ["H", "2i", 0.487, 0.2549, 0.5292], ["H", "2i", 0.4772, 0.8793, 0.235], ["Zn", "1a", 0, 0, 0], ["C", "2i", 0.0244, 0.6909, 0.1591], ["C", "2i", 0.0251, 0.505, 0.6736], ["C", "2i", 0.0509, 0.0093, 0.373], ["C", "2i", 0.0852, 0.5211, 0.2062], ["C", "2i", 0.1039, 0.0229, 0.2371], ["C", "2i", 0.1164, 0.0046, 0.5749], ["C", "2i", 0.1668, 0.014, 0.4488], ["C", "2i", 0.2414, 0.3825, 0.1358], ["C", "2i", 0.2557, 0.5928, 0.9833], ["C", "2i", 0.3268, 0.4188, 0.0223], ["C", "2i", 0.3171, 0.5385, 0.5819], ["C", "2i", 0.4087, 0.3753, 0.4861], ["C", "2i", 0.4633, 0.5868, 0.6228], ["O", "2i", 0.027, 0.9096, 0.8178], ["O", "2i", 0.2731, 0.9677, 0.1857], ["O", "2i", 0.2814, 0.9698, 0.943], ["O", "2i", 0.3977, 0.144, 0.7557]], "relaxed_in": "r²SCAN+rVV10", "starting_structure": "a measured one from the Crystallography Open Database"}, "values": {"refractive_index_at_long_wavelengths": 1.69, "electronic_permittivity": 2.87, "refractive_index_at_589_nm": 1.72, "refractive_index_at_589_nm_by_polarisation": {"at 30° from b": 1.61, "at 50° from a": 1.72, "at 36° from c": 1.83}, "birefringence_at_long_wavelengths": 0.195, "birefringence_at_589_nm": 0.218, "abbe_number": 30, "onset_of_direct_absorption_at_1_per_μm_eV": 4.32, "onset_above_band_gap_eV": 0.01, "onset_of_direct_absorption_at_10_per_μm_eV": 5.03, "direct_absorption_at_589_nm_per_μm": 0, "efficiency_of_an_ideal_solar_cell_0.5_μm_thick_by_direct_absorption_percent": 0.0}, "ground_state": {"method": "r²SCAN+rVV10", "program": "dft", "energy_above_hull_meV_per_atom": 127, "magnetic_order": "none"}, "notes_on_the_results": {"notes": ["Every transition is moved up by 1.08 eV, which makes the least direct gap 4.32 eV, as in HSE06. That is also its band gap, to within 0.02 eV.", "The transition across r²SCAN+rVV10's least direct gap, at the zone-boundary point k = (0.5, 0, 0), is weak: its Kane energy 2|p|²/m is 0.31 eV, as a mean over polarisations. The first transition at that point whose mean Kane energy is 1 eV or more lies 1.43 eV higher.", "Some polarisation reaches 1 per μm at 4.32 eV, and at 5.06 eV all of them do, a spread of 0.74 eV. The first polarisation lies nearly perpendicular to the ab plane and the last nearly perpendicular to the ac plane, 84° apart. In between, the strongest absorption falls back to 0.87 per μm, at 4.80 eV.", "Up to 11 eV, the mean ε₂, smoothed, has peaks of 0.39 at 4.5 eV, 1.3 at 5.1 eV, 2.7 at 5.7 eV and 3.4 at 6.5 eV.", "The onsets share the error of HSE06's gap. In our tests on crystals other than halides to which it gave 4 to 6 eV, HSE06 missed 14 measured band gaps by 0.4 eV on average, nearly always too narrow, and 28 edges of absorption by as much, either way.", "The remaining notes are on the crystal's structure and ground state.", "Its volume ends 7% smaller than in the measured structure from which it began. The calculation leaves out thermal and zero-point expansion."]}, "run_times": {"this_property": ["HSE06 single point with band energies (75 atoms, 12 k-points, bands at 6 k-points): 32 s on 32 vCPUs (AMD EPYC).", "r²SCAN+rVV10 single point with independent-particle optics, 2 runs (75 atoms, 30 k-points): 45 s (1 k-point for the optics, 101 empty bands) and 12 min (166 empty bands) on 16 vCPUs (AMD EPYC).", "Together these used 3.7 vCPU-hours."]}}